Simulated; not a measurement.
{"formula": "Na4BeCl6", "space_group": "Cc", "property": "spin–orbit splittings at the band edges", "method": {"name": "r²SCAN with spin–orbit coupling", "program": "dft", "known_error": "In our tests on 11 semiconductors with no atom heavier than tellurium, r²SCAN's split-off energies were typically 5% under the measured ones (in Carrier and Wei, arXiv:cond-mat/0403409), while its gaps are usually too narrow, and its spin splittings have had only one test against measurement (Sakano et al., arXiv:1205.3005)."}, "notes": ["The bands, and so the gap, were made self-consistent with spin–orbit coupling, with no atom moved.", "The remaining notes are on the crystal's structure and ground state.", "The gap of a halide in r²SCAN+rVV10 is typically 25 to 35% too narrow, by our tests."], "values": {"r²SCAN_gap_without_the_coupling_eV": 5.87, "r²SCAN_gap_with_the_coupling_eV": 5.86, "valence_top_at": "Γ", "conduction_bottom_at": "Γ", "valence_spin_splitting_meV": 0, "valence_spin_splitting_coefficient_α_eV_Å": "under 0.05", "conduction_spin_splitting_meV": 0, "conduction_spin_splitting_coefficient_α_eV_Å": "under 0.05"}, "structure": {"cell": {"a": 12.739, "b": 6.978, "c": 13.106, "beta": 112.2}, "sites": [["Na", "4a", 0, 0.1265, 0], ["Na", "4a", 0.1211, 0.301, 0.3387], ["Na", "4a", 0.2869, 0.338, 0.6899], ["Na", "4a", 0.3435, 0.1315, 0.0036], ["Be", "4a", 0.0525, 0.2427, 0.7437], ["Cl", "4a", 0.0773, 0.4763, 0.6583], ["Cl", "4a", 0.1314, 0.3032, 0.9078], ["Cl", "4a", 0.1327, 0.0166, 0.707], ["Cl", "4a", 0.3097, 0.2377, 0.5065], ["Cl", "4a", 0.3852, 0.2934, 0.2024], ["Cl", "4a", 0.4464, 0.2967, 0.8881]], "relaxed_in": "r²SCAN+rVV10", "starting_structure": "a calculated one from the Alexandria database"}, "ground_state": {"method": "r²SCAN+rVV10", "program": "dft", "energy_above_hull_meV_per_atom": 60, "magnetic_order": "none"}, "notes_on_the_results": {"notes": ["Without the coupling, neither edge is a threefold level that lies clear of the other bands, so no split-off energy is given.", "Spins at the valence edge: the band's two branches lie within 1 meV of each other. Near Γ they have no splitting that is linear in k, or one with a coefficient under 0.05 eV Å. The fit gives about 0.032, which is too small to be resolved here.", "Spins at the conduction edge: the band's two branches lie within 1 meV of each other. Near Γ they have no splitting that is linear in k, or one with a coefficient under 0.05 eV Å."]}, "run_times": {"this_property": ["r²SCAN single point (22 atoms, 24 k-points): 28 s on 4 vCPUs (Intel Xeon).", "r²SCAN single point (22 atoms, 81 k-points): 22 s on 16 vCPUs (Intel Xeon).", "r²SCAN single point with band energies (22 atoms, 24 k-points, bands at 54 k-points): 26 s on 16 vCPUs (Intel Xeon).", "r²SCAN single point with band energies (22 atoms, 24 k-points, bands at 5 k-points): 35 s on 4 vCPUs (Intel Xeon).", "r²SCAN+SOC single point with band energies (22 atoms, 24 k-points, with a search for the band edges over many further k-points): 2.8 min on 16 vCPUs (Intel Xeon).", "Together these used 61 vCPU-minutes."]}}